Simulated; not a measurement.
{"formula": "Y4AsTe3", "space_group": "I4/mmm", "property": "relaxed structure and formation energy", "method": {"name": "r²SCAN+rVV10", "program": "dft"}, "notes": ["A learned potential took the relaxation's first steps, and DFT finished it. No distortion of lower symmetry was looked for, except any that an order of spins or orbitals brings, so the crystal may be unstable against one.", "The values with spin–orbit coupling rest on a further run, with no atom moved. All the others leave it out.", "The hull is built from a list of measured and predicted phases of these elements, in the same method. Most of those were relaxed by a learned potential and then loosely by DFT, which in a few left the potential's cell as it was.", "In our tests the cohesive energies of 22 transition metals missed by 0.4 eV per atom on average, and a compound carries its elements' errors in proportion.", "The states at the Fermi level are averaged over about 0.1 eV.", "A label such as Y1 counts that element's sites, in the structure's order.", "The formation energy is relative to hcp Y (ferromagnetic in r²SCAN+rVV10, unlike the real metal; the moments lower that metal by about 40 meV per Y atom), grey As and trigonal Te."], "values": {"formation_energy_eV_per_atom": -1.627, "energy_above_hull_meV_per_atom": 56, "cohesive_energy_eV_per_atom": 5.12, "band_gap_eV": 0.0, "states_at_fermi_level_per_eV_per_atom": 0.41, "unenhanced_sommerfeld_coefficient_mJ_per_K2_per_mol_of_atoms": 0.97, "density_g_per_cm3": 6.05, "volume_Å3_per_atom": 27.91, "magnetic_order": "none", "formation_energy_with_spin_orbit_eV_per_atom": -1.62, "band_gap_with_spin_orbit_eV": 0.0, "states_at_fermi_level_with_spin_orbit_per_eV_per_atom": 0.41, "dimensions_of_bonding": 3, "is_polar": false, "nearest_neighbours_Å": {"Y–As": 2.78, "Y–Te": 3.03}, "neighbours": {"Y1": "2 As at 3.03 Å and 4 Te (2 at 3.03 and 2 at 3.05 Å) [YAs₂Te₄ octahedron]", "Y2": "1 As at 2.78 Å and 5 Te (4 at 3.04 and 1 at 3.31 Å) [YAsTe₅ octahedron, angles 85 to 95°]", "As": "6 Y (2 at 2.78 and 4 at 3.03 Å)", "Te1": "6 Y (4 at 3.03 and 2 at 3.31 Å)", "Te2": "6 Y (4 at 3.04 and 2 at 3.05 Å)"}, "lowest_mixture_of_other_formulas": [{"formula": "YTe", "space_group": "P6_3/mmc", "share_of_atoms": 0.5, "formation_energy_eV_per_atom": -1.578, "structure_is_by_analogy": true}, {"formula": "Y2AsTe", "space_group": "P6_3/mmc", "share_of_atoms": 0.5, "formation_energy_eV_per_atom": -1.787, "structure_is_by_analogy": true}], "energy_above_that_mixture_meV_per_atom": 56}, "structure": {"cell": {"a": 6.053, "c": 12.185}, "sites": [["Y", "4c", 0, 0.5, 0], ["Y", "4e", 0, 0, 0.2285], ["As", "2a", 0, 0, 0], ["Te", "2b", 0, 0, 0.5], ["Te", "4d", 0, 0.5, 0.25]], "relaxed_in": "r²SCAN+rVV10", "before_relaxation": {"source": "a calculated one from the Alexandria database", "space_group": "I4/mmm", "cell": {"a": 6.078, "c": 12.281}, "sites": [["Y", "4c", 0, 0.5, 0], ["Y", "4e", 0, 0, 0.228], ["As", "2a", 0, 0, 0], ["Te", "2b", 0, 0, 0.5], ["Te", "4d", 0, 0.5, 0.25]]}}, "notes_on_the_results": {"notes": ["Through its 2 As and 4 Te, Y1 shares edges with 12 Y, and corners with 6 Y (Y–Te/As–Y 180°). Through its 1 As and 5 Te, Y2 shares edges with 12 Y, and corners with 6 Y (Y–As/Te–Y 170 to 180°).", "Another structure of this formula, one from Alexandria in space group Cmmm, lies 38 meV per atom below the crystal. That structure has a formation energy of −1.665 eV per atom and 27.9 Å³ per atom, and is listed with 8 atoms in its primitive cell. On its own mesh of k-points, that structure's gap is zero in r²SCAN+rVV10.", "The YTe in the mixture lies 35 meV per atom below a measured form, which is in space group Fm-3m (COD 9008769).", "The relaxed crystal is itself among the listed phases, one built by analogy with a form of Y₄AsSe₃.", "No lower state came from starting with parallel spins."], "on_the_method": {"known_error": "On compounds with a large volume per atom in our tests, it missed measured formation enthalpies by 0.06 eV per atom and volumes by 1.7% on average. Its competing phases and elements may have used any of our builds. Put on one zero, their energies agreed within 0.13 meV per atom in nine of ten, but about one magnetic run in fifty ended in another state."}}, "run_times": {"relaxation_and_ground_state": ["The learned potential PET-MAD, first guess at the structure, which DFT may not use (8 atoms): 11 s on 4 vCPUs (AMD EPYC).", "r²SCAN+rVV10 single point, 5 runs (8 atoms): from 9 s (147 k-points, light settings) to 15 s (75 k-points, spin-polarised) on 4 vCPUs (Intel Xeon), summing to 66 s.", "r²SCAN+rVV10 relaxation (8 atoms, 200 k-points, 5 steps): 11 s on 16 vCPUs (Intel Xeon).", "r²SCAN+rVV10 single point with band energies (8 atoms, 200 k-points, bands at 112 k-points): 7 s on 16 vCPUs (AMD EPYC).", "r²SCAN+rVV10 single point with density of states (8 atoms, 75 k-points, 600-point k-mesh for the density of states): 29 s on 4 vCPUs (Intel Xeon).", "r²SCAN+rVV10+SOC single point with density of states (8 atoms, 75 k-points, 600-point k-mesh for the density of states): 29 s on 16 vCPUs (Intel Xeon).", "Together these used 20 vCPU-minutes."]}}